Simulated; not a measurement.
{"material": "amorphous Hf₆₀Al₁₆Zr₁₆Ta₈ oxide", "nominal_atomic_percent": {"Al": 5.41, "Hf": 20.27, "O": 66.22, "Ta": 2.7, "Zr": 5.41}, "how_its_cells_were_made": "The learned potential PET-MAD-S 1.6 cooled 6 melts of about 99 atoms (starting temperature 4000 to 4400 K) at 93 to 260 K/ps, with its pressure corrected to DFT's, to 45% of their starting temperature, and then to 300 K in a few ps. VASP, in r²SCAN+rVV10 without spin, then relaxed each glass's atoms and volume at 0 K. Springs kept the hot anions from pairing. So fast a quench leaves more disorder than a real glass has, and the composition may really crystallise or unmix.", "cell": "Number 2 of 6. One cell's values scatter about the glass's.", "atoms_in_the_cell": {"Al": 6, "Hf": 20, "O": 66, "Ta": 2, "Zr": 6}, "structure": {"method": "A learned potential's quench, last relaxed in r²SCAN+rVV10 by our DFT code.", "cubic_cell_side_angstrom": 10.738, "positions_angstrom": {"Al": [[0.98, 0.7, 4.85], [0.4, 3.94, 5.51], [4.17, 7.74, 3.09], [8.94, 4.32, 8.11], [3.51, 6.31, 0.4], [2.11, 8.25, 9.5]], "Hf": [[9.52, 8.36, 2.91], [5.27, 1.79, 7.84], [4.34, 1.17, 4.59], [9.36, 5.09, 1.14], [4.13, 3.52, 0.19], [2.47, 0.15, 1.3], [7.56, 1.82, 10.12], [5.54, 5.59, 8.23], [8.24, 4.57, 4.83], [3.45, 7.34, 6.57], [6.5, 7.33, 1.56], [0.96, 6.31, 3.9], [10.57, 10.13, 10.14], [6.31, 7.69, 4.95], [0.96, 2.69, 10.34], [1.07, 5.44, 8.79], [3.29, 4.08, 6.42], [5.59, 10.46, 1.83], [2.35, 0.24, 7.48], [9.91, 0.71, 2.12]], "O": [[7.87, 6.54, 0.33], [4.07, 5.58, 5.31], [10.67, 8.13, 4.49], [5.51, 2.59, 9.74], [7.55, 5.4, 8.6], [5.51, 7.17, 6.94], [0.69, 0.9, 0.61], [2.7, 6.78, 3.08], [4.28, 10.44, 0.31], [9.73, 8.36, 9.98], [5.75, 0.99, 6.01], [3.44, 5.61, 7.81], [7.4, 6.12, 5.5], [6.05, 0.97, 3.42], [0.32, 2.19, 5.5], [10.11, 9.54, 1.44], [4.83, 5.45, 10.17], [4.29, 8.14, 4.86], [7.74, 7.58, 3.15], [6.65, 0.29, 8.81], [4.0, 3.06, 4.57], [2.35, 4.0, 9.77], [6.62, 1.35, 1.15], [1.8, 9.34, 0.24], [5.33, 3.85, 7.28], [2.04, 6.65, 10.32], [1.02, 1.41, 8.61], [4.16, 0.06, 8.37], [7.89, 3.47, 0.64], [5.66, 8.84, 3.03], [1.34, 4.33, 6.98], [8.48, 0.87, 6.42], [2.87, 2.02, 0.59], [1.88, 4.46, 4.4], [8.91, 10.26, 3.58], [10.33, 6.56, 2.28], [3.76, 0.1, 2.86], [2.54, 9.13, 6.64], [7.98, 4.69, 2.76], [9.32, 8.29, 7.42], [8.16, 2.69, 8.43], [10.67, 3.59, 1.07], [10.43, 3.54, 8.92], [6.98, 3.06, 4.44], [10.19, 5.0, 4.46], [0.34, 10.53, 6.25], [7.11, 8.32, 8.8], [3.38, 2.17, 7.26], [1.18, 9.61, 8.64], [0.96, 0.54, 3.11], [9.42, 0.1, 8.56], [7.19, 9.41, 5.61], [8.64, 1.93, 3.08], [9.31, 3.71, 6.43], [4.39, 7.59, 1.21], [3.25, 4.9, 1.45], [5.21, 3.5, 2.08], [6.54, 9.13, 0.58], [1.38, 7.29, 8.08], [1.63, 6.88, 5.69], [9.87, 5.9, 7.83], [2.63, 0.6, 5.4], [10.11, 5.81, 10.16], [9.07, 0.84, 0.22], [5.4, 6.31, 3.17], [3.87, 8.19, 9.0]], "Ta": [[8.81, 7.03, 9.1], [7.04, 2.93, 2.4]], "Zr": [[0.53, 8.45, 6.58], [5.31, 9.44, 9.53], [3.88, 4.8, 3.43], [7.63, 0.71, 4.68], [7.98, 9.79, 7.53], [10.01, 1.78, 7.43]]}}, "density": {"method": "The volume that VASP's r²SCAN+rVV10 gave after the learned potential's quench.", "known_error": "It was 4% from the measured density (root mean square) in 45 oxide glasses and dense films.", "g_per_cm3": 7.64}, "thermal_conductivity": {"method": "Calculated by the harmonic theory of Allen and Feldman, in r²SCAN+rVV10 without spin, by our plane-wave PAW DFT code. That relaxed the cell's atoms again at its volume, to 0.003 eV/Å, and found its force constants by perturbation theory, at 500 eV and Γ. They were interpolated to 4×4×4 wavevectors, with the long-ranged forces of the Born charges. A mode's diffusivity sums its couplings to the others by the heat flux, and we gave that sum's delta function a Gaussian's standard deviation of 1.2 meV, which is four spacings of the lower half of the modes. The modes have Bose–Einstein statistics, and the structure is frozen at every temperature. Anharmonicity, the long free paths of sound waves, any electrons' heat and a film's interfaces are left out.", "known_error": "It usually reads low, and it failed its check on films. For about 55 bulk oxide glasses at room temperature, it gave a median 0.8 of the measured value, and 0.65 to 1.1 for eight in ten. About a quarter of those were measured as diffusivities, which we multiplied by our own heat capacities. For 19 oxide and nitride films the median was 0.8 too, but that range was 0.5 to 1.6, and it predicted the changes between one laboratory's films no better than assuming none. In–Zn and In–Ga–Zn oxides read 0.45 to 0.75, and no oxide of Hf or Zr could be checked. Other temperatures are nearly unchecked, and the cold values can be much lower still, as Si₃N₄'s was at 100 K.", "at_300_k_w_per_m_k": 0.836, "along_x_y_and_z_at_300_k_w_per_m_k": [0.826, 0.886, 0.796], "by_temperature_w_per_m_k": {"100 K": 0.392, "150 K": 0.552, "200 K": 0.676, "250 K": 0.768, "300 K": 0.836, "400 K": 0.923, "500 K": 0.972, "600 K": 1.0}}, "dielectric_response": {"method": "Perturbation theory in r²SCAN+rVV10 by our DFT code, on a shifted 2×2×2 mesh, with the ions' part from the harmonic modes at Γ. One soft mode can dominate that part in a cell.", "known_error": "These weren't themselves checked against measurements. In 356 oxide cells both constants were a median 2% above those of a method in VASP, whose static constant erred by about 25% against measured oxides. That one was 1.6 to 1.8 times too high for five of nine films with much La or Zr, and only 0.4 to 0.6 of the four highest measured constants, those of Nb₂O₅, SrTa₂O₆, LaLuO₃ and a bismuth borate.", "electronic_dielectric_constant": 4.16, "static_dielectric_constant": 17.6, "mean_born_charges_e": {"Al": 2.93, "Hf": 4.92, "O": -2.4, "Ta": 5.91, "Zr": 5.07}}, "notes_on_the_results": {"remarks": ["1 of the 6 melts showed Bragg peaks at first, and ended amorphous only when cooled again, faster."]}, "run_times": ["r²SCAN+rVV10 relaxation, perturbation theory with a field and Allen–Feldman sums in our DFT code (100 atoms): 1,278 s on 16 vCPUs (AMD EPYC)."]}